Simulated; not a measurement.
{"property": "migration barrier, by several methods", "host": "Ga2O3", "host_structure": "β-phase", "defect": "interstitial Cu", "charge": 2, "unpaired_electrons": 1, "definition": "The highest point of the lowest path that was found on which the guest can travel without end in at least one direction, counted from the defect's lowest form (a form is a relaxed local minimum), at a fixed charge and spin. As for diffusion in equilibrium, the path needn't pass through that form, though a guest that starts there has to get out of it first. The guest may take a host atom's site while that atom stays beside it (within 3.3 Å for the lowest form, unless the path has a lower one, and about 4.5 Å on the way, or 0.3 Å more in the larger cell). It leaves out the energy to form the defect, and any trapping at others. That path is r²SCAN's, for travel along [0 1 0]. A rough first look in r²SCAN tried the charges +2, +1 and 0, and set aside 0, for which it had no lowest form that held its carriers. This one was taken as the lowest of the rest over part of the gap. It needn't be the stable one at a given Fermi level.", "in_every_method": "The structures are r²SCAN's, in fixed supercells on the host's r²SCAN lattice, and the other methods' values are at those. A method shares the doubts of those that it builds on. There is no zero-point, thermal or spin–orbit term, and the two functionals have no added dispersion term. The number of unpaired electrons is held. A charged cell has a uniform background, and no correction, which would nearly cancel in a barrier.", "check_against_measurements": "The only measured barriers of interstitials in oxides were of H, Li and He in TiO₂, SnO₂ and In₂O₃. The methods agreed far better with each other than with those. The search can miss a lower form or path, which no later method would mend, and a measured barrier can include trapping or be along a harder direction.", "methods": [{"method": "r²SCAN", "program": "dft", "how": "Plane-wave PAW DFT, on the host's r²SCAN lattice, with the supercell fixed and all atoms free. Forms were relaxed from many starts and joined by climbing-image elastic bands, in r²SCAN at 420 eV, in 90 sites with one mean-value k-point. The search then went on from its low forms and hops in 240 sites with one mean-value k-point. In all it took 125 relaxations and 111 bands in r²SCAN. r²SCAN's barrier is from single points on the deciding structures, at 520 eV with 2×2×2 k-points. Those runs were made earlier, and aren't among the times below.", "known_error": "It missed 5 measured barriers in oxides by 0.42 eV on average (at worst 1.16 too low).", "barrier_eV": 0.19}, {"method": "HSE06", "program": "dft", "how": "r²SCAN's value, plus the change from r²SCAN to HSE06 in self-consistent single points, in 90 sites at 520 eV with one mean-value k-point.", "known_error": "It missed 5 measured barriers in oxides by 0.44 eV on average (at worst 1.17 too low).", "barrier_eV": 0.29}, {"method": "RPA+ on r²SCAN's orbitals", "program": "dft", "how": "r²SCAN's value, plus the change from r²SCAN to exact exchange with random-phase correlation and a local short-range correction, evaluated once on r²SCAN's orbitals. That is for the whole cell of 90 sites at 500 eV, without the cores' correlation, at the one k-point (½, ½, 0).", "known_error": "It missed 5 measured barriers in oxides by 0.47 eV on average (at worst 1.16 too low). Another k-point moved its change by up to 0.24 eV in a test with a small gap, and by 0.03 or less in four others.", "barrier_eV": 0.21, "each_run_with_its_scf": ["33.3 minutes on 32 vCPUs, with 29 GiB", "31.4 minutes on 32 vCPUs, with 29 GiB"]}, {"method": "RPA+ on HSE06's orbitals", "program": "dft", "how": "HSE06's value, plus the change from HSE06 to exact exchange with random-phase correlation and a local short-range correction, evaluated once on HSE06's orbitals. That is for the whole cell of 90 sites at 500 eV, without the cores' correlation, at the one k-point (½, ½, 0).", "known_error": "It missed 5 measured barriers in oxides by 0.47 eV on average (at worst 1.16 too low). Other k-points moved its change by up to 0.05 eV in five hops in Si and Ge.", "barrier_eV": 0.24, "each_run_with_its_scf": ["29.4 minutes on 60 vCPUs, with 42 GiB", "56.0 minutes on 60 vCPUs, with 42 GiB"]}, {"method": "CCSD(T) embedded in RPA+", "program": "dft", "how": "The value in RPA+ on HSE06's orbitals, plus the change when coupled cluster with singles, doubles and perturbative triples replaces it for a region around the defect, in the same cell and at the same k-point. It keeps about 8 to 11 virtual natural orbitals for each occupied one, with an MP2 correction for more. The rest of the crystal stays in RPA+.", "known_error": "It missed 5 measured barriers in oxides by 0.46 eV on average (at worst 1.13 too low). A larger region or more virtual orbitals moved it by up to 0.03 eV in five simple closed-shell hops.", "why_null": "It wasn't run, since a region of whole shells, with all the nearest neighbours of the atoms that change, would have over about 33 occupied orbitals, the limit that was set for these machines' memory.", "barrier_eV": null}], "structures": {"about": "r²SCAN's places in the smaller cell, in Å, of the atoms near the change, at the minimum and then at the saddle, where like atoms are paired by nearness. The saddle needn't lie beside the minimum, so the arrows needn't show a single hop, and an atom's periodic image may be nearer to the guest than the place that is shown.", "unit_cell_ang": [[12.255, 0.0, 0.0], [0.0, 3.039, 0.0], [-1.386, 0.0, 5.64]], "supercell_ang": [[0.0, -9.117, 0.0], [7.513, -4.558, -5.64], [10.869, 0.0, 5.64]], "atoms": ["Cu 0.00 0.00 0.00 → -0.51 0.00 -0.75", "Ga 2.48 0.00 -0.41 → 1.63 0.00 0.56", "O 2.37 -1.51 0.63 → 2.42 -1.60 0.64", "O 2.37 1.51 0.63 → 2.42 1.60 0.64", "O 0.97 0.00 -1.55 → 1.17 0.00 -1.37", "O -0.22 0.00 1.79 → 0.04 0.00 1.60", "O -1.50 1.44 -0.22 → -1.66 1.42 -0.29", "O -1.50 -1.44 -0.22 → -1.66 -1.42 -0.29", "O 4.42 0.00 -0.27 → 4.59 0.00 -0.22", "O 3.13 -1.42 -2.18 → 3.17 -1.52 -2.31", "O 3.13 1.42 -2.18 → 3.17 1.53 -2.31", "Ga -2.15 0.00 1.25 → -2.14 0.00 1.17", "Ga 4.35 0.00 -2.15 → 4.15 0.00 -1.99", "Ga -2.01 1.51 -2.01 → -2.13 1.55 -2.14", "Ga -2.01 -1.51 -2.02 → -2.13 -1.55 -2.14", "Ga 4.28 -1.59 1.05 → 4.32 -1.55 0.94", "Ga 4.28 1.59 1.05 → 4.32 1.55 0.94", "O -0.66 1.50 -3.30 → -0.65 1.48 -3.26", "O -0.66 -1.50 -3.30 → -0.65 -1.48 -3.26", "O 4.08 0.00 2.34 → 4.06 0.00 2.32", "O -3.00 0.00 -2.28 → -3.07 0.00 -2.34", "Ga 1.36 -3.01 0.32 → 1.35 -3.05 0.31", "Ga 1.36 3.01 0.32 → 1.35 3.05 0.31", "Ga 1.23 1.56 -2.75 → 1.30 1.56 -2.69", "Ga 1.23 -1.56 -2.75 → 1.30 -1.56 -2.69", "O 1.72 -1.53 3.37 → 1.77 -1.51 3.35", "O 1.72 1.53 3.37 → 1.77 1.51 3.35"]}, "run_times": ["r²SCAN single point, in the DFT code, 2 runs (91 atoms): 18 to 19 s each on 16 vCPUs (AMD EPYC).", "HSE06 single point, in the DFT code, 2 runs (91 atoms): 139 to 160 s each on 16 vCPUs (AMD EPYC).", "RPA+ single point on r²SCAN's orbitals, in the DFT code, 2 runs (91 atoms): 1,887 to 2,002 s each on 32 vCPUs (AMD EPYC).", "RPA+ single point on HSE06's orbitals, in the DFT code, 2 runs (91 atoms): 1,768 to 3,360 s each on 60 vCPUs (AMD EPYC, Intel Xeon)."]}